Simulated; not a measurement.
{"formula": "K2TlVO4", "space_group": "Pmmn", "property": "relaxed structure and formation energy", "method": {"name": "r²SCAN", "program": "our DFT code", "known_error": "On oxides and halides in our tests, it missed measured formation enthalpies by 0.07 eV per atom and volumes by 1% on average. Its competing phases and elements may have used any of our builds. Put on one zero, their energies agreed within 0.13 meV per atom in nine of ten, but about one magnetic run in fifty ended in another state."}, "notes": ["A learned potential took the relaxation's first steps, and DFT finished it. No distortion of lower symmetry was looked for, except any that an order of spins or orbitals brings, so the crystal may be unstable against one.", "The values with spin–orbit coupling rest on a further run, with no atom moved. All the others leave it out. In our tests on six compounds, our DFT code and VASP differed by 0.01 eV per atom on average in the coupling's effect on the formation energy.", "The hull is built from a list of measured and predicted phases of these elements, in the same method. Most of those were relaxed by a learned potential and then loosely by DFT, which in a few left the potential's cell as it was.", "In our tests the cohesive energies of 22 transition metals missed by 0.4 eV per atom on average, and a compound carries its elements' errors in proportion.", "Without spin–orbit coupling, which lowers free atoms of Tl, Pb, Bi and Po, the cohesive energy is too high.", "A label such as O1 counts that element's sites, in the structure's order.", "The formation energy is relative to bcc K, hcp Tl, bcc V and O₂ molecules.", "Our list of phases has no other structure of this formula, so none was compared.", "In a chromate or an alkali metal's vanadate, the gap in r²SCAN can be too wide, as four were by 15 to 23% in our tests.", "With spin–orbit coupling a gap in r²SCAN is usually too narrow, so it needn't be nearer the real one than the gap without."], "structure": {"origin_choice": 2, "cell": {"a": 5.812, "b": 8.42, "c": 6.011}, "sites": [["K", "4e", 0.25, 0.0115, 0.2307], ["Tl", "2a", 0.25, 0.25, 0.7012], ["V", "2b", 0.25, 0.75, 0.8154], ["O", "4e", 0.25, 0.581, 0.6602], ["O", "4f", 0.5105, 0.25, 0.014]], "relaxed_in": "r²SCAN", "before_relaxation": {"source": "a calculated one from the Alexandria database", "space_group": "Pmn2_1", "cell": {"a": 8.513, "b": 6.177, "c": 5.993}, "sites": [["K", "4b", 0.2384, 0.236, 0], ["Tl", "2a", 0, 0.717, 0.0073], ["V", "2a", 0, 0.1888, 0.505], ["O", "2a", 0, 0.0065, 0.7313], ["O", "2a", 0, 0.0345, 0.2572], ["O", "4b", 0.1696, 0.3441, 0.5169]]}}, "values": {"formation_energy_eV_per_atom": -2.146, "energy_above_hull_meV_per_atom": 0, "cohesive_energy_eV_per_atom": 4.62, "band_gap_eV": 3.61, "gap_is_direct": false, "least_direct_gap_eV": 3.78, "density_g_per_cm3": 4.49, "volume_Å3_per_atom": 18.38, "magnetic_order": "none", "formation_energy_with_spin_orbit_eV_per_atom": -2.128, "band_gap_with_spin_orbit_eV": 3.5, "least_direct_gap_with_spin_orbit_eV": 3.66, "dimensions_of_bonding": 3, "is_polar": false, "nearest_neighbours_Å": {"V–O": 1.7, "Tl–O": 2.41, "K–O": 2.7}, "neighbours": {"K": "7 O at 2.70 to 3.04 Å [1 more O at 3.52 Å]", "Tl": "4 O (2 at 2.41 and 2 at 2.80 Å, the nearest two 78° apart) [TlO₄, with angles of 78, 94 and 170°]", "V": "4 O (2 at 1.70 and 2 at 1.73 Å) [VO₄ tetrahedron, angles 107 to 114°]", "O1": "1 V at 1.70 Å, 3 K (1 at 2.70 and 2 at 3.04 Å) and 1 Tl at 2.80 Å", "O2": "1 V at 1.73 Å, 1 Tl at 2.41 Å (V–O–Tl 165°) and 4 K (2 at 2.83 and 2 at 2.99 Å)"}, "shortest_distances_of_other_pairs_Å": {"K–V": 3.33, "K–Tl": 3.47}, "lowest_mixture_of_other_formulas": [{"formula": "K3VO4", "space_group": "Pnma", "share_of_atoms": 0.667, "formation_energy_eV_per_atom": -2.372, "structure_is_by_analogy": true}, {"formula": "Tl3VO4", "space_group": "P6_3", "share_of_atoms": 0.333, "formation_energy_eV_per_atom": -1.685, "structure_is_from": "our own calculations"}], "energy_above_that_mixture_meV_per_atom": -3}, "notes_on_the_results": {"notes": ["The crystal's relaxation began in space group Pmn2_1 with 16 atoms in the primitive cell, and ended within 0.03 Å of the higher symmetry of space group Pmmn.", "Through its 4 O, Tl shares corners with 4 V. Through its 4 O, V shares corners with 4 Tl. That count leaves out K.", "The relaxed crystal is itself among the listed phases, one from Alexandria.", "No moments survive from a start with parallel spins.", "The band gap is indirect, from a point near k = (0.2, 0, 0.5) to the zone-boundary point k = (0.5, 0.5, 0). The least direct gap lies at the zone-boundary point k = (0.5, 0.5, 0). Here k is in the reciprocal axes of the conventional cell."]}, "run_times": {"relaxation_and_ground_state": ["The learned potential PET-OMat, first guess at the structure, which DFT may not use (16 atoms): 11 s on 4 vCPUs (Intel Xeon).", "Our DFT code, r²SCAN single point, 3 runs (16 atoms): from 10 s (24 k-points) to 26 s (36 k-points, spin-polarised) on 4 vCPUs (Intel Xeon), summing to 59 s.", "Our DFT code, r²SCAN relaxation (16 atoms, 36 k-points, 8 steps): 35 s on 4 vCPUs (Intel Xeon).", "Our DFT code, r²SCAN single point with band energies (16 atoms, 36 k-points, bands at 73 k-points): 8 s on 16 vCPUs (Intel Xeon).", "Our DFT code, r²SCAN single point with band energies, 2 runs (16 atoms, 36 k-points): 12 s (bands at 10 k-points) and 21 s (bands at 31 k-points) on 4 vCPUs (Intel Xeon).", "Our DFT code, r²SCAN+SOC single point with band energies, 2 runs (16 atoms, 24 k-points): 7 s (bands at 12 k-points) and 13 s (with a search for the band edges over many further k-points) on 16 vCPUs.", "Together these used 17 vCPU-minutes."]}}